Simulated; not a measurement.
{"formula": "LaPdAu2Zn2", "space_group": "Cmmm", "property": "Mössbauer parameters", "of": {"nucleus": "197Au"}, "method": {"name": "r²SCAN", "program": "dft", "known_error": "Those of linear gold(I) were 11 to 38% too small, and those of square-planar gold(III) up to 1.9 mm/s off, most of all where the measured one is near zero."}, "notes": ["Spin–orbit coupling is left out, which can move the gradients at and beside Au. In our tests it moved some heavy elements' by next to nothing, and Bi's in Bi₂Se₃ by over half.", "The line was fitted to shifts from −1.47 to +2.45 mm/s, so one outside that range may be further off."], "values": {"sites": {"Au": {"isomer_shift_mm_per_s": null, "quadrupole_splitting_mm_per_s": -1.55, "Vzz_1e21_V_per_m2": -14.4, "asymmetry": 0.35, "Vzz_axis": "along c"}}}, "structure": {"cell": {"a": 5.351, "b": 9.684, "c": 4.436}, "sites": [["La", "2a", 0, 0, 0], ["Pd", "2c", 0.5, 0, 0.5], ["Au", "4i", 0, 0.3237, 0], ["Zn", "4f", 0.25, 0.25, 0.5]], "relaxed_in": "r²SCAN", "starting_structure": "a calculated one from the Open Quantum Materials Database"}, "ground_state": {"method": "r²SCAN", "program": "dft", "energy_above_hull_meV_per_atom": 69, "magnetic_order": "none"}, "notes_on_the_results": {"notes": ["The parameters are for atoms at rest. Velocities are for the γ ray of 77.3 keV. The splitting has the sign of eQVzz, for the ground level's tabulated quadrupole moment Q of +547 mb (Stone, IAEA, INDC(NDS)-0833, 2021).", "At Au the isomer shift comes out as +3.82 mm/s.", "By Löwdin's projections in the DFT code, Au's d orbitals hold 9.67 electrons, and dxy + dx²−y² − (dxz + dyz)/2 − dz² is 0.00, with z along the axis of Vzz. These counts move charge from anions to cations, so they compare only between sites with like neighbours, and to about 0.03 electron. A positive imbalance makes Vzz more positive, but uneven p orbitals, which aren't counted, often outweigh it.", "The isomer shift is against a source in Pt, from the density at the nucleus by a straight line that is fitted to the measured shifts of 12 sites. It misses those by nearly a fifth of their range, so the shift isn't given as a value."]}, "run_times": {"this_property": ["r²SCAN single point with electric field gradients (6 atoms, 3,510 k-points): 3.2 min on 4 vCPUs (Intel Xeon).", "r²SCAN single point with electric field gradients on a coarser k-mesh as a check (6 atoms, 1,728 k-points): 72 s on 4 vCPUs (Intel Xeon).", "r²SCAN single point (6 atoms, 891 k-points): 32 s on 4 vCPUs (AMD EPYC).", "Together these used 20 vCPU-minutes."]}}